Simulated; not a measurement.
{"property": "hyperfine couplings of a paramagnetic defect, as ESR and ENDOR would see them", "host": "silicon", "formula": "Si", "defect": "Zn on a site of Si next to an interstitial Cr", "symbol": "Zn_Si–Cr_i", "charge": 1, "spin_S": "3/2", "method": "Every coupling is calculated by DFT, and not measured, in the plane-wave PAW program VASP 6.6.1 (a patched build), with the tensors as in Szász, Hornos, Marsman and Gali (Phys. Rev. B 88, 075202). Each is under its method's name: the screened hybrid HSE06; DD-PBE0, an unscreened hybrid with a share of 1/ε∞ = 0.089 of exact exchange (with ε∞ from HSE06 in our DFT code); the meta-GGA r²SCAN; or the GGA PBEsol. With less exact exchange a trapped carrier tends to spread further. The cell has 216 sites, on r²SCAN's lattice from our DFT code, with the Γ point alone, a cutoff of 400 eV and the PAW files Cr_pv, Si_GW and Zn_GW. The starting structure and the spin came from an earlier search over sites, shapes and spins, in r²SCAN and HSE06 in our DFT code. HSE06 relaxed it at that spin, aiming at forces under 0.05 eV/Å. Each method was then made self-consistent at that one structure and spin, from HSE06's orbitals. To show the one k-point's error, which is probably smaller in the hybrids, PBEsol was also run on a 2×2×2 Monkhorst–Pack mesh. The contact term includes VASP's perturbative term for the core's polarisation at Cr, which VASP finds with a GGA's potential in every method. It leaves out the frozen core's polarisation at Si and Zn. No zero-field splitting is given, since this method can't give one for spins on heavier atoms or on separate anions. The calculation is scalar-relativistic, with no spin–orbit coupling, and so has no g shift and no orbital term. It has no vibrations either. Nuclear spins, moments and abundances are from EasySpin's table, after Stone (IAEA INDC(NDS)-0658 and 0650). For Zn the quadrupole moment is from Stone's later table (INDC(NDS)-0833).", "lab_check": "For transition-metal guests' own nuclei, the method missed its check against 28 measured couplings: HSE06's median error in a coupling's size was 39%, with 8 within 30%. DD-PBE0's was 39%, r²SCAN's 51% and PBEsol's 48%. Even the 16 d³ and d⁵ ions of V to Fe, which have little orbital moment, were all too small in size in HSE06, by 30 to 57%. The 5 d⁷ and d⁸ ions of Co, Ni and Cu, whose orbital term is left out, were all too large, by 15 to 216%. For nuclei other than transition-metal guests' own, the method passed its check against 73 measured couplings of 45 centres: HSE06's median error in a coupling's size was 7%, with 65 within 30%. DD-PBE0's was 7%, r²SCAN's 10% and PBEsol's 19%. HSE06's median error in 16 measured quadrupole couplings' sizes was 8%, and 58 of 71 centres had the point group of their source's model. Signs weren't checked, and many of the measured values were read from abstracts or from others' tables. Another 8 measured centres have no finished calculation.", "known_error": "In tests in HSE06 on a few centres, the largest coupling of the atom with the most spin changed by up to 7% in a cell twice as large (5 centres, in SiC, AlN, Si₃N₄ and HfO₂), by up to 3% with a higher cutoff and finer grids (9 centres), and by under 1% when relaxed further (10). In the first two of those tests, weaker couplings changed by up to 11% and 6%. All of those were at the Γ point. For five more centres in smaller cells of InGaZnO₄, In₂O₃ and ZnO, three of them at a mean-value point, the higher cutoff and finer grids changed none by over 4%. In narrower gaps the spin reaches further, and the errors are larger: for Se⁺ in Si, in PBEsol, 512 sites on a mesh changed the nearest Si's coupling by about 20%, and a weaker one by over a factor of two. Each PAW file was tested on a few small radicals or free ions, against all-electron X2C in PySCF in the same functional, with the coupling's operator by our own code. Each isotope below has VASP's error in a for the worst test with s-like spin, and for the worst with pure p or d spin, whose a comes from polarisation alone, where there was such a test. Those errors are percentages of the all-electron HSE06 value, and a positive one lies on the side away from zero. With p or d spin, much of r²SCAN's and PBEsol's difference from HSE06 in a is this error in the core's treatment, so b and the atoms' spins compare the functionals more fairly. The field gradients weren't tested in that way. Quadrupole couplings of B, Zn, Ga, Ge and In may be somewhat off. Searching 61 defects again, with three times the random moves, found a lower state at 7 of their 183 stable charges (4%).", "definitions": "Couplings are for H = S·A·I, with the state's whole spin S, and include the sign of the isotope's magnetic moment. The isotropic part a is the contact term. The axial part b is half of the dipolar principal value of largest size, so an axial tensor has a + 2b along its axis and a − b across it. At g = 2, 28.0 MHz splits a line by 1 mT. Vzz is the electric field gradient's principal value of largest size, and η is |Vxx − Vyy|/|Vzz|. In the methods other than HSE06, b and Vzz are from the principal values whose axes lie nearest to HSE06's. An atom's spin is the net spin, in electrons, of all the space that is nearer to it than to any other atom, so a vacancy's is shared among its neighbours. The parts by angular momentum are those within its PAW sphere, which misses much of a diffuse orbital and can take in some of a neighbour's. Places are in Å from the defect's middle. They and the axes are in the Cartesian frame of the primitive cell below. A small v is a vacancy.", "notes": ["In HSE06 the opposed spins add to -0.71, with up to -0.14 on one atom. If that is a further unpaired electron, and not just polarisation, one determinant isn't a pure spin state, and these couplings lack the projection on to one, which can change them by a third or more.", "Spin lies in the d shell of Cr. Except in high-spin d⁵ and octahedral d³, the missing orbital term can change its couplings by up to a factor of three, or even their sign."], "structure_in_HSE06": {"in_words": "One Cr lies between the sites, with 1 Zn at 2.45 Å and 9 Si at 2.57 to 2.87 Å. Those two atoms are 2.45 Å apart.", "atoms_as_element_x_y_z_spin": ["Zn -0.71 -0.71 0.71 -0.14", "Cr 0.71 0.71 -0.71 3.61", "Si -2.02 -2.02 2.02 -0.02", "Si 0.89 -1.89 -0.89 -0.11", "Si -1.89 0.89 -0.89 -0.11", "Si 0.89 0.89 1.89 -0.11", "Si 2.28 -0.58 -2.27 0.05", "Si -0.58 2.28 -2.27 0.05", "Si 2.28 2.28 0.58 0.05", "Si 0.83 0.83 -3.57 0.02", "Si 0.83 3.57 -0.82 0.02", "Si 3.57 0.83 -0.82 0.02"]}, "spin_on_all_atoms_by_element": {"HSE06": {"Cr": 3.61, "Si": -0.47, "Zn": -0.14}, "DD-PBE0": {"Cr": 3.19, "Si": -0.09, "Zn": -0.1}, "r²SCAN": {"Cr": 3.31, "Si": -0.2, "Zn": -0.11}, "PBEsol": {"Cr": 2.72, "Si": 0.34, "Zn": -0.06}, "PBEsol on the mesh": {"Cr": 2.79, "Si": 0.27, "Zn": -0.07}}, "isotopes": {"⁵³Cr": {"I": "3/2", "γ/2π_MHz/T": -2.411, "Q_barn": -0.15, "natural_abundance_percent": 9.501, "tests_on_radicals": {"with pure d spin": {"all_electron_a_in_HSE06_MHz": 62.9, "VASP's_error_percent": {"HSE06": 1, "r²SCAN": 27, "PBEsol": 7}}}}, "⁶⁷Zn": {"I": "5/2", "γ/2π_MHz/T": 2.669, "Q_barn": 0.122, "natural_abundance_percent": 4.1, "tests_on_radicals": {"with s-like spin": {"all_electron_a_in_HSE06_MHz": 577, "VASP's_error_percent": {"HSE06": -2, "r²SCAN": -1, "PBEsol": 0}}, "VASP's_error_in_b_in_HSE06_percent": 3}}, "²⁹Si": {"I": "1/2", "γ/2π_MHz/T": -8.465, "natural_abundance_percent": 4.6832, "tests_on_radicals": {"with s-like spin": {"all_electron_a_in_HSE06_MHz": -416, "VASP's_error_percent": {"HSE06": 1, "r²SCAN": -5, "PBEsol": 2}}, "with pure p spin": {"all_electron_a_in_HSE06_MHz": -145, "VASP's_error_percent": {"HSE06": 3, "r²SCAN": -15, "PBEsol": 8}}, "VASP's_error_in_b_in_HSE06_percent": -1}}}, "about_the_shells": "No symmetry was imposed on the runs. The approximate point group has those of the crystal's operations that keep the nearby atoms within 0.07 Å (0.2 Å in a flexible network, if its bonds match), and the main spins and their couplings within 15%, in HSE06 or on a mesh if one was run. Spins and tensors are averaged over it, since the supercell and its k-point often have less symmetry than the defect. Where they split like nuclei by more than that, the group found is too low. A shell is the nuclei of one element that lie about as far from the defect's middle and whose principal values match within about 5% of the largest, by symmetry or by chance. Its values are their mean, and its place, neighbours and axis are those of one of them. Only the defect's own atoms, those with the most spin and the most strongly coupled are given, and none that lies nearly as close to the defect's image in the next cell. The values are for one frozen structure, whose spin can be gathered on fewer atoms than ESR finds. A real centre that hops or tunnels between like distortions shows their average, and one on another of the host's sites may differ.", "approximate_point_group": "C3v", "shells": [{"nucleus": "⁵³Cr", "count": 1, "role": "the defect's own and the one with the most spin in HSE06", "place_Å": "0.71 0.71 -0.71", "neighbours": "1 Zn at 2.45 Å and 9 Si at 2.57 to 2.87 Å", "spin_on_each_atom": {"HSE06": 3.61, "DD-PBE0": 3.191, "r²SCAN": 3.305, "PBEsol": 2.721, "PBEsol on the mesh": 2.793}, "spin_in_its_sphere_in_HSE06": {"s": 0.039, "p": 0.035, "d": 3.378}, "isotropic_a_MHz": {"HSE06": 17.5, "DD-PBE0": 15.2, "r²SCAN": 3.18, "PBEsol": 13.7, "PBEsol on the mesh": 13.9}, "core's_part_of_a_in_HSE06_MHz": 64.8, "axial_b_MHz": {"HSE06": 1.52, "DD-PBE0": 1.99, "r²SCAN": 1.58, "PBEsol": 2.48, "PBEsol on the mesh": 2.47}, "principal_values_in_HSE06_MHz": [20.5, 16.0, 16.0], "axis_of_b_in_HSE06": "0.58 0.58 -0.58", "quadrupole_coupling_eQVzz/h_MHz": {"PBEsol": 4.11, "PBEsol on the mesh": 2.58}}, {"nucleus": "⁶⁷Zn", "count": 1, "role": "the defect's own", "caution": "Some of these results are doubtful; see the notes after them.", "place_Å": "-0.71 -0.71 0.71", "from_the_nearest_atom_with_the_most_spin_Å": 2.45, "spin_on_each_atom": {"HSE06": -0.141, "DD-PBE0": -0.097, "r²SCAN": -0.108, "PBEsol": -0.058, "PBEsol on the mesh": -0.066}, "spin_in_its_sphere_in_HSE06": {"s": -0.002, "p": -0.071, "d": 0.001}, "isotropic_a_MHz": {"HSE06": 0.86, "DD-PBE0": 2.32, "r²SCAN": 2.22, "PBEsol": 5.21, "PBEsol on the mesh": 1.68}, "axial_b_MHz": {"HSE06": 2.29, "DD-PBE0": 1.67, "r²SCAN": 1.74, "PBEsol": 1.17, "PBEsol on the mesh": 1.25}, "principal_values_in_HSE06_MHz": [5.43, -1.43, -1.43], "axis_of_b_in_HSE06": "0.58 0.58 -0.58", "quadrupole_coupling_eQVzz/h_MHz": {"HSE06": -41.0, "DD-PBE0": -40.7, "r²SCAN": -40.3, "PBEsol": -40.1, "PBEsol on the mesh": -39.2}, "η_in_HSE06": 0.0, "notes_on_the_results": {"caution": ["Between the one k-point and the mesh, PBEsol differs by over a third in this shell's largest hyperfine coupling, so every method is rough there."]}}, {"nucleus": "²⁹Si", "count": 3, "place_Å": "-1.89 0.89 -0.89", "from_the_nearest_atom_with_the_most_spin_Å": 2.61, "neighbours": "3 Si at 2.36 Å, 1 Zn at 2.55 Å and 1 Cr at 2.61 Å", "spin_on_each_atom": {"HSE06": -0.111, "DD-PBE0": -0.054, "r²SCAN": -0.064, "PBEsol": -0.008, "PBEsol on the mesh": -0.014}, "spin_in_its_sphere_in_HSE06": {"s": -0.011, "p": -0.056, "d": 0.002}, "isotropic_a_MHz": {"HSE06": 28.9, "DD-PBE0": 19.9, "r²SCAN": 22.7, "PBEsol": 14.1, "PBEsol on the mesh": 14.9}, "axial_b_MHz": {"HSE06": 6.45, "DD-PBE0": 4.59, "r²SCAN": 4.95, "PBEsol": 3.28, "PBEsol on the mesh": 3.19}, "principal_values_in_HSE06_MHz": [41.8, 24.3, 20.6], "axis_of_b_in_HSE06": "0.76 -0.46 0.46"}, {"nucleus": "²⁹Si", "count": 3, "place_Å": "-0.58 2.28 -2.27", "from_the_nearest_atom_with_the_most_spin_Å": 2.57, "neighbours": "4 Si at 2.34 to 2.40 Å and 1 Cr at 2.57 Å", "spin_on_each_atom": {"HSE06": 0.048, "DD-PBE0": 0.056, "r²SCAN": 0.054, "PBEsol": 0.069, "PBEsol on the mesh": 0.066}, "spin_in_its_sphere_in_HSE06": {"s": -0.002, "p": 0.007, "d": 0.005}, "isotropic_a_MHz": {"HSE06": 5.99, "DD-PBE0": 6.5, "r²SCAN": 6.7, "PBEsol": 5.3, "PBEsol on the mesh": 4.91}, "axial_b_MHz": {"HSE06": 1.31, "DD-PBE0": 1.36, "r²SCAN": 1.39, "PBEsol": 1.37, "PBEsol on the mesh": 1.28}, "principal_values_in_HSE06_MHz": [8.61, 5.37, 3.98], "axis_of_b_in_HSE06": "0.69 -0.51 0.51"}, {"nucleus": "²⁹Si", "count": 3, "place_Å": "3.62 3.62 1.94", "from_the_nearest_atom_with_the_most_spin_Å": 4.9, "neighbours": "4 Si at 2.34 to 2.35 Å", "spin_on_each_atom": {"HSE06": -0.001, "DD-PBE0": 0.01, "r²SCAN": 0.007, "PBEsol": 0.018, "PBEsol on the mesh": 0.018}, "spin_in_its_sphere_in_HSE06": {"s": 0.002, "p": -0.004, "d": 0.001}, "isotropic_a_MHz": {"HSE06": -5.73, "DD-PBE0": -7.08, "r²SCAN": -7.56, "PBEsol": -7.71, "PBEsol on the mesh": -7.42}, "axial_b_MHz": {"HSE06": 0.14, "DD-PBE0": -0.39, "r²SCAN": -0.29, "PBEsol": -0.76, "PBEsol on the mesh": -0.72}, "principal_values_in_HSE06_MHz": [-5.89, -5.86, -5.46], "axis_of_b_in_HSE06": "0.36 0.36 0.86"}, {"nucleus": "²⁹Si", "count": 6, "place_Å": "-4.62 0.82 -3.54", "from_the_nearest_atom_with_the_most_spin_Å": 6.03, "neighbours": "4 Si at 2.35 to 2.37 Å", "spin_on_each_atom": {"HSE06": -0.019, "DD-PBE0": -0.014, "r²SCAN": -0.016, "PBEsol": -0.01, "PBEsol on the mesh": -0.01}, "spin_in_its_sphere_in_HSE06": {"s": -0.001, "p": -0.008, "d": -0.001}, "isotropic_a_MHz": {"HSE06": 2.61, "DD-PBE0": 1.63, "r²SCAN": 2.54, "PBEsol": 1.04, "PBEsol on the mesh": 1.76}, "axial_b_MHz": {"HSE06": 0.9, "DD-PBE0": 0.7, "r²SCAN": 0.79, "PBEsol": 0.53, "PBEsol on the mesh": 0.45}, "principal_values_in_HSE06_MHz": [4.4, 1.81, 1.62], "axis_of_b_in_HSE06": "0.62 -0.49 0.61"}, {"nucleus": "²⁹Si", "count": 3, "place_Å": "0.83 0.83 -3.57", "from_the_nearest_atom_with_the_most_spin_Å": 2.87, "neighbours": "4 Si at 2.36 to 2.40 Å and 1 Cr at 2.87 Å", "spin_on_each_atom": {"HSE06": 0.017, "DD-PBE0": 0.026, "r²SCAN": 0.025, "PBEsol": 0.036, "PBEsol on the mesh": 0.03}, "spin_in_its_sphere_in_HSE06": {"d": 0.002}, "isotropic_a_MHz": {"HSE06": -1.19, "DD-PBE0": -1.31, "r²SCAN": -1.37, "PBEsol": -1.34, "PBEsol on the mesh": -1.33}, "axial_b_MHz": {"HSE06": -1.33, "DD-PBE0": -1.5, "r²SCAN": -1.58, "PBEsol": -1.61, "PBEsol on the mesh": -1.49}, "principal_values_in_HSE06_MHz": [-3.85, 0.74, -0.45], "axis_of_b_in_HSE06": "0.71 -0.71 0.00"}, {"nucleus": "²⁹Si", "count": 3, "place_Å": "4.92 2.20 -2.20", "from_the_nearest_atom_with_the_most_spin_Å": 4.7, "neighbours": "4 Si at 2.35 to 2.36 Å", "spin_on_each_atom": {"HSE06": 0.002, "DD-PBE0": 0.003, "r²SCAN": 0.003, "PBEsol": 0.005, "PBEsol on the mesh": 0.004}, "spin_in_its_sphere_in_HSE06": {"s": 0.001}, "isotropic_a_MHz": {"HSE06": -2.84, "DD-PBE0": -3.08, "r²SCAN": -3.2, "PBEsol": -3.75, "PBEsol on the mesh": -3.33}, "axial_b_MHz": {"HSE06": -0.12, "DD-PBE0": -0.16, "r²SCAN": -0.15, "PBEsol": -0.23, "PBEsol on the mesh": -0.17}, "principal_values_in_HSE06_MHz": [-3.09, -2.77, -2.66], "axis_of_b_in_HSE06": "0.79 0.43 -0.43"}], "agreement_between_methods": {"about": "Each is against HSE06. The overlap is 1 − Σ|s − s′|/Σ(|s| + |s′|) over all atoms, and is 1 where their spins are the same. The counts and the mean are over the shells above that have a principal value of 5 MHz or more in HSE06, and the mean is of the changes' sizes, in the principal value whose axis lies nearest to that of HSE06's largest.", "DD-PBE0": {"overlap_of_the_atoms'_spins": 0.9, "shells_with_the_same_sign_of_a": "5 of 5", "same_strongest_shell": true, "mean_change_in_the_largest_principal_value_percent": 13}, "r²SCAN": {"overlap_of_the_atoms'_spins": 0.93, "shells_with_the_same_sign_of_a": "5 of 5", "same_strongest_shell": true, "mean_change_in_the_largest_principal_value_percent": 26}, "PBEsol": {"overlap_of_the_atoms'_spins": 0.79, "shells_with_the_same_sign_of_a": "5 of 5", "same_strongest_shell": true, "mean_change_in_the_largest_principal_value_percent": 25}}, "host_crystal": {"space_group": "Fd-3m", "primitive_cell_Å": ["0.0000 2.7221 -2.7221", "-2.7221 -2.7221 0.0000", "0.0000 2.7221 2.7221"], "supercell_matrix": [[-3, -6, -3], [-3, 0, 3], [-3, 0, -3]], "nearest_image_Å": 16.3}, "run_times": ["a rough start in PBEsol or PBEsol+U, an HSE06 relaxation, and the couplings in HSE06 and then in the three other methods, and in PBEsol on a mesh, in VASP (217 atoms): 12,485 s on 32 vCPUs (Intel Xeon)."]}